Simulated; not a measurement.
{"formula": "AgMgGaSe3", "space_group": "Cm", "property": "surface energy and band edges", "of": {"face": "(2 0 -1)", "terminations": ["half a plane of Ag, with Se at 0.56 Å beneath it as cut", "half a plane of Ag, with Se at 1.50 Å beneath it as cut"]}, "method": {"name": "r²SCAN+rVV10 on a slab", "program": "dft"}, "notes": ["The cut leaves half of one plane on each side, and a face that ends in a whole plane can have very different values.", "The cut breaks 7.2 Ag–Se (2.63 to 2.65 Å) and 3.6 Mg–Se (2.60 Å) bonds per nm², for the two new faces together.", "The slab's two sides differ, so its energy and stress are their means, and any pair of numbers is in the order of the terminations.", "The slab is bare and stoichiometric. A learned potential (PET-OMat) chose its cut.", "The remaining notes are on the crystal's structure and ground state.", "r²SCAN+rVV10 puts Cu's and Ag's filled d levels too high, so such a compound's gap is typically 0.6 to 1.1 eV too narrow, and can close."], "caution": "Some of these results are doubtful; see the notes after them.", "values": {"mean_surface_energy_J_per_m2": null, "ionisation_energy_eV": null, "electron_affinity_eV": null}, "structure": {"cell": {"a": 13.7, "b": 4.051, "c": 6.013, "beta": 115.65}, "sites": [["Ag", "2a", 0, 0, 0], ["Mg", "2a", 0.3271, 0, 0.3167], ["Ga", "2a", 0.6588, 0, 0.6695], ["Se", "2a", 0.1665, 0, 0.4377], ["Se", "2a", 0.4977, 0, 0.7179], ["Se", "2a", 0.8182, 0, 0.0538]], "relaxed_in": "r²SCAN+rVV10", "starting_structure": "a calculated one, made by putting other elements into a structure from the Materials Project or the Crystallography Open Database and relaxing it with the learned potential PET-OMat", "slab": {"atoms": 48, "thickness_A": 21.6, "surface_cell": {"a": 7.18, "b": 8.1, "gamma": 106.4}}}, "ground_state": {"method": "r²SCAN+rVV10", "program": "dft", "energy_above_hull_meV_per_atom": 37, "magnetic_order": "none"}, "notes_on_the_results": {"notes": ["As cut, the slab seems to have an electric field inside, from a polar cut or from charge that passes between its sides, and it wasn't relaxed. Another termination of this face needn't have one. Such a field tilts a slab's levels, and makes its energy depend on its thickness. So its figures are unreliable, and none is given as a value."], "on_the_method": {"known_error": "None applies, since it gives no value."}}, "run_times": {"this_property": ["The learned potential PET-OMat, first guess at the structure, which DFT may not use (6 atoms): 9 s on 4 vCPUs (AMD EPYC).", "The learned potential PET-OMat, screening and relaxations of candidate slabs, 5 runs (at most 128 atoms): from 34 s (1 face) to 3.2 min (15 faces) on 16 vCPUs, summing to 6.1 min.", "r²SCAN+rVV10 relaxation in a fixed cell (36 atoms, 8 k-points, cell with vacuum, 7 steps): 3.7 min on 4 vCPUs (Intel Xeon Platinum 8488C).", "r²SCAN+rVV10 relaxation in a fixed cell (54 atoms, 8 k-points, cell with vacuum, 5 steps): 85 s on 16 vCPUs (AMD EPYC).", "r²SCAN+rVV10 single point, 7 runs: from 14 s (6 atoms, 204 k-points) to 2.3 min (36 atoms, 15 k-points, cell with vacuum) on 4 vCPUs, summing to 5.5 min.", "r²SCAN+rVV10 single point, 15 runs: from 13 s (12 atoms, 112 k-points) to 3.0 min (48 atoms, 56 k-points, cell with vacuum) on 16 vCPUs (AMD EPYC), summing to 17 min.", "r²SCAN+rVV10 single point with band energies (54 atoms, 15 k-points, bands at 17 k-points, cell with vacuum): 2.3 min on 16 vCPUs (AMD EPYC).", "r²SCAN+rVV10 single point with band energies, 2 runs (6 atoms, 135 k-points, bands at 1 k-point): 16 s each on 4 vCPUs (AMD EPYC).", "HSE06 single point with band energies (6 atoms, 135 k-points, bands at 1 k-point): 48 s on 16 vCPUs (AMD EPYC).", "HSE06 single point (36 atoms, 6 k-points, cell with vacuum): 19 min on 16 vCPUs (AMD EPYC).", "Together these used 13 vCPU-hours.", "These runs were for 6 cuts of its faces together."]}}